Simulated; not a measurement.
{"formula": "Cu6TaNbSe8", "space_group": "F-43m", "property": "point defect", "of": {"defect": "Pr on Cu's site"}, "method": {"name": "HSE06 supercell at one k-point, with the atoms held where r²SCAN left them after a search in PBEsol, and corrected for its size, with the 4f electrons of Pr held in the core, as many as Pr³⁺ has", "program": "VASP 6.6.1, with our DFT code for the band gap and the permittivities, and pydefect 0.10.1 for the correction", "known_error": "This sort of defect wasn't checked systematically, but donors' levels deeper than 0.1 eV were 0.3 eV from measured ones on average, and anion vacancies' 0.5 eV; any level at which the 4f shell of Pr gains or loses an electron is missing, and so is any charge that needs one."}, "notes": ["Charges from +2 to 0 were calculated, in a supercell of 64 atoms whose images lie 11.3 Å apart. There, at one mean-value k-point, away from Γ, VASP relaxed eleven defect structures with PBEsol, and then, with r²SCAN, the best at each charge that the defect held. A relaxation stops, often at its first step in the second functional, once it is predicted to gain under 4 meV more in the first or 8 meV in the second, and that gain is counted. One that runs out of steps may have up to 50 meV left. The size correction (after Kumagai and Oba) uses a static permittivity of 7.0.", "Only the nearest neighbours are listed, so longer bonds may be left out.", "The remaining notes are on the crystal's structure and ground state.", "r²SCAN puts Cu's and Ag's filled d levels too high, so such a compound's gap is typically 0.6 to 1.1 eV too narrow, and can close."], "caution": "Some of these results are doubtful; see the notes after them.", "values": {"host_band_gap_eV": 2.3, "stable_charges": [2, 1, 0], "further_charges_may_be_stable": true, "transition_levels": [{"charges": "+2/+1", "above_valence_band_eV": 0.6, "below_conduction_band_eV": 1.7}, {"charges": "+1/0", "above_valence_band_eV": 1.61, "below_conduction_band_eV": 0.69}]}, "structure": {"cell": {"a": 11.33}, "sites": [["Cu", "24f", 0.2503, 0, 0], ["Ta", "4a", 0, 0, 0], ["Nb", "4b", 0.5, 0.5, 0.5], ["Se", "16e", 0.1245, 0.1245, 0.1245], ["Se", "16e", 0.6247, 0.6247, 0.6247]], "relaxed_in": "r²SCAN", "starting_structure": "a calculated one from the Materials Project"}, "ground_state": {"method": "r²SCAN", "program": "our DFT code", "energy_above_hull_meV_per_atom": 0, "magnetic_order": "none"}, "notes_on_the_results": {"notes": ["VASP then ran HSE06 on three of the defect's structures and on the perfect cell, with the atoms held. Those are the states that were stable in r²SCAN or might become so, and the hybrid hasn't tested any other charge. The valence-band top is the perfect cell's highest level, moved by r²SCAN's step from its k-point to the true top, and the gap of 2.3 eV is HSE06's by our DFT code. These values leave out spin–orbit coupling, which narrows the ground state's gap by 0.02 eV.", "As the Fermi level rises through the gap, the defect's charge goes from +2 to +1, then 0. (+2/+1) lies 0.60 eV above the valence-band top and 1.70 eV below the conduction-band bottom. (+1/0) lies 1.61 eV above the valence-band top and 0.69 eV below the conduction-band bottom. No negative state was found to be stable in the gap.", "Counting from the valence-band top, the study from r²SCAN's energies, in the same gap, has (+2/+1) at 0.74 eV; (+1/0) at 1.65 eV.", "At a charge of +2, it has 5 Se at 2.76 to 3.06 Å, 2 Cu at 3.25 Å and 1 Nb at 3.25 Å, where Cu had 4 Se at 2.45 Å, 1 Nb at 2.83 Å and 1 Ta at 2.84 Å (of which 1 Ta is now 3.80 Å away and 1 Se is now 3.76 Å away), and lies 1.9 Å off the site, and one Se atom has moved 1.0 Å away from the defect's site. At a charge of +1, with one unpaired electron and 59% of the atoms' spin on one Nb, it has 5 Se at 2.84 to 3.16 Å, 1 Nb at 3.07 Å and 2 Cu at 3.24 Å, where Cu had 4 Se at 2.45 Å, 1 Nb at 2.83 Å and 1 Ta at 2.84 Å (of which 1 Ta is now 3.80 Å away and 1 Se is now 3.64 Å away), and lies 1.8 Å off the site, and one Se atom has moved 1.0 Å away from the defect's site. At a charge of 0, it has 5 Se at 2.85 to 3.17 Å, 1 Nb at 3.01 Å and 2 Cu at 3.26 Å, where Cu had 4 Se at 2.45 Å, 1 Nb at 2.83 Å and 1 Ta at 2.84 Å (of which 1 Ta is now 3.80 Å away and 1 Se is now 3.68 Å away), and lies 1.8 Å off the site, and one Se atom has moved 0.9 Å away from the defect's site.", "The 4f electrons of Pr are held in the core, so any band edge, level or trapping that they would bring is left out. No run was made at a negative charge, since the search stops where PBEsol shows no level of the defect's own for more electrons, so such a state isn't ruled out."]}, "run_times": {"this_property": ["Our DFT code, r²SCAN single point (16 atoms, 3×3×3 k-mesh): 14 s on 4 vCPUs (AMD EPYC).", "Our DFT code, HSE06 single point with band energies (16 atoms, 3×3×3 k-mesh, bands at 1 k-point): 56 s on 16 vCPUs (AMD EPYC).", "Our DFT code, r²SCAN single point with band energies (16 atoms, 4×4×4 k-mesh, bands at 4 k-points): 25 s on 4 vCPUs (AMD EPYC).", "Our DFT code, r²SCAN DFPT Γ-point phonons, permittivity and Born charges with their ground state (16 atoms, 4×4×4 k-mesh, further k-points of its own for the field's response): 63 s on 16 vCPUs (AMD EPYC).", "pydefect, finite-size charge corrections, 10 runs: 2 to 3 s each on 4 vCPUs (Intel Xeon), summing to 21 s.", "Its runs, timed or not, include those on the perfect crystal, and the semilocal search for the defect's structures."]}}